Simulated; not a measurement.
{"material": "amorphous SiO₂ on monolayer MoS₂", "family": "amorphous insulators on monolayer channels", "design": {"channel": "MoS2", "host": "Si", "guest": null, "share": 0.4, "nitrogen": 0}, "what": "one periodic stack of amorphous SiO₂ and monolayer MoS₂, with two interfaces", "formula": "Mo12H8O88S24Si42", "method": "A stack is periodic, with one perfect trigonal prismatic sheet of 12 formula units between the two faces of a film of the insulator. The film was melted and quenched alone by the learned potential PET-MAD, with every mass set to 25 u, and four hydrogens on each face, which extra anions balance (two H₂O in an oxide). Restraints kept it within 21 Å, the anions apart, and each hydrogen on an anion near its face. That potential, with D3's dispersion, laid the sheet on the film and set the stack's height. Then r²SCAN+rVV10 relaxed its atoms for up to about eight steps at Γ, and r²SCAN at one other k-point lined up the sheet and the film's middle by the potentials at their atoms. The insulator's edges are medians over 6 cells of the glass alone, which PET-MAD quenched and r²SCAN relaxed. They are from PBE0 with 1/ε∞ of exact exchange, in one snapshot of PET-MAD's zero-point and 300 K vibrations. The sheet is cut from the 2H crystal, as r²SCAN+rVV10 relaxes that. Its edges are the free sheet's in HSE06, each moved as spin–orbit coupling moves r²SCAN's. The code is our DFT code, but for the crystal, the spin–orbit shifts and the glass's ε∞, which are VASP's.", "check_against_measurements": {"summary": "This method failed its check, against 20 barriers for holes by photoemission on MoS₂ and WS₂ of one or more layers. A change of insulator was 1.31 eV off (root mean square), where 0.5 was allowed and predicting no change gives 1.28. The values were 1.0 eV off, and the worst, one each of TiO₂ and ZnO, 2.5 eV. Three changes of channel on silica were 0.95 eV off, against 0.57. Six conduction edges by internal photoemission were from 0.4 eV too low to 1.4 eV too high. These figures are from before hydrogen was tethered to the anions in the melt. The channel's gap, which the barrier for electrons subtracts, is unchecked, as are the density, the permittivity and the bonds.", "properties": {}}, "caveats": ["The barriers rest on the dipoles of the film's faces, which the potential and the assumed amount of hydrogen set, and the standard errors leave that out. The potential feels no long-range field, and nothing keeps a film unpolarised. So a stack's barriers are for the film's middle, between faces whose own can differ by 2 eV. An insulator that is grown on a sheet may meet it quite differently, and its screening of the sheet's gap isn't included.", "A stack has a gap if r²SCAN gives it over 0.3 eV at its one k-point. The others are averaged in, and the mean is unsound if they are the majority.", "By our own rule, a cell is partly crystallised if its cations' strongest Bragg peak is over half a perfect crystal's. Glassy ones have 0.15 to 0.4 of it, and some lie between.", "The hybrid's gaps of these glasses can miss those of real films by about 2 eV either way. Silica's is 9.9 eV against a measured 8.9 (Afanas'ev and Stesmans, 2000).", "The quick quench leaves defects in some films, such as molecules of water, or silicon with under four anions."], "against_photoemission": "In this design's mean, the insulator's conduction edge over the channel's valence edge is 1.62 eV above one group's measured value. In this design's estimate for four sheets, against channels of more than one layer, the insulator's conduction edge over the channel's valence edge is 1.18 eV above one group's measured value.", "this_stack": {"electron_barrier_ev": null, "hole_barrier_ev": 4.113, "r2scan_gap_at_one_k_point_ev": 2.144}, "mean_of_all_stacks": {"electron_barrier_ev": null, "hole_barrier_ev": 4.207, "percent_with_a_gap": 75.0}, "partly_crystallised": false, "strongest_bragg_peak_of_the_cations": 0.283, "closest_pair_across_without_hydrogen": {"atoms": "S–O", "angstrom": 3.13}, "hydrogens_on_no_anion": 0, "quench_ps": 13.8, "structure_from_learned_potential": {"lattice_angstrom": [[11.0, 0.0, 0.0], [-5.5, 9.526, 0.0], [0.0, 0.0, 27.311]], "sites_fractional": [["Mo", 0.1735, 0.6771, 0.0465], ["S", 0.8398, 0.3434, 0.9898], ["S", 0.8398, 0.3437, 0.1037], ["Mo", 0.341, 0.0115, 0.046], ["S", 0.0066, 0.6763, 0.9895], ["S", 0.0069, 0.6772, 0.1034], ["Mo", 0.174, 0.1764, 0.0466], ["S", 0.8404, 0.8434, 0.9893], ["S", 0.8414, 0.844, 0.1023], ["Mo", 0.34, 0.5095, 0.0466], ["S", 0.0061, 0.176, 0.9903], ["S", 0.0065, 0.1765, 0.1035], ["Mo", 0.5072, 0.8443, 0.0463], ["S", 0.1735, 0.5098, 0.9897], ["S", 0.173, 0.5098, 0.1033], ["Mo", 0.5076, 0.3431, 0.0468], ["S", 0.1738, 0.0105, 0.9893], ["S", 0.174, 0.0098, 0.1032], ["Mo", 0.6741, 0.6764, 0.0463], ["S", 0.3412, 0.3433, 0.9899], ["S", 0.3405, 0.3435, 0.1036], ["Mo", 0.8395, 0.0096, 0.0464], ["S", 0.5068, 0.6766, 0.9897], ["S", 0.5071, 0.6774, 0.1033], ["Mo", 0.6732, 0.1768, 0.0467], ["S", 0.3404, 0.844, 0.9893], ["S", 0.3409, 0.846, 0.1027], ["Mo", 0.8401, 0.51, 0.0467], ["S", 0.5078, 0.1777, 0.9895], ["S", 0.5067, 0.1767, 0.1035], ["Mo", 0.0074, 0.8435, 0.0461], ["S", 0.6737, 0.5094, 0.9896], ["S", 0.674, 0.5104, 0.1036], ["Mo", 0.0061, 0.3431, 0.0467], ["S", 0.6738, 0.0109, 0.9896], ["S", 0.6735, 0.0104, 0.1035], ["Si", 0.2854, 0.0475, 0.6211], ["O", 0.6538, 0.2248, 0.3383], ["O", 0.0669, 0.4721, 0.2408], ["Si", 0.6572, 0.1527, 0.2869], ["O", 0.5736, 0.0492, 0.4141], ["O", 0.2656, 0.6463, 0.4866], ["O", 0.9535, 0.3834, 0.6727], ["O", 0.1787, 0.8106, 0.7459], ["Si", 0.127, 0.807, 0.6902], ["Si", 0.2252, 0.2855, 0.6596], ["O", 0.3294, 0.6711, 0.3894], ["O", 0.5897, 0.0267, 0.7717], ["Si", 0.9038, 0.4132, 0.4556], ["Si", 0.6257, 0.2074, 0.3962], ["O", 0.0224, 0.3856, 0.5594], ["O", 0.004, 0.8425, 0.6828], ["O", 0.613, 0.991, 0.2988], ["Si", 0.4356, 0.2219, 0.789], ["Si", 0.1336, 0.0978, 0.3896], ["O", 0.8803, 0.8747, 0.4933], ["Si", 0.3574, 0.014, 0.5447], ["Si", 0.7625, 0.9811, 0.6133], ["Si", 0.966, 0.6596, 0.2979], ["O", 0.8459, 0.6969, 0.4159], ["O", 0.1041, 0.6533, 0.5546], ["O", 0.9804, 0.1382, 0.5258], ["O", 0.7833, 0.3, 0.7673], ["O", 0.7634, 0.3126, 0.4264], ["O", 0.436, 0.3338, 0.4858], ["O", 0.5218, 0.6207, 0.6367], ["O", 0.0282, 0.3591, 0.3272], ["O", 0.1099, 0.2557, 0.7798], ["O", 0.7387, 0.9296, 0.5573], ["O", 0.9944, 0.3367, 0.4655], ["Si", 0.48, 0.6614, 0.7768], ["O", 0.7466, 0.4984, 0.7952], ["O", 0.5227, 0.7256, 0.3199], ["O", 0.3064, 0.4709, 0.3291], ["O", 0.9575, 0.0138, 0.7338], ["O", 0.2725, 0.6738, 0.2956], ["O", 0.548, 0.292, 0.7441], ["O", 0.824, 0.7255, 0.8557], ["Si", 0.9169, 0.5045, 0.662], ["Si", 0.1787, 0.6404, 0.2468], ["O", 0.1675, 0.3061, 0.8877], ["O", 0.2394, 0.1225, 0.4335], ["O", 0.7657, 0.0317, 0.4682], ["Si", 0.6537, 0.8841, 0.3246], ["O", 0.8523, 0.7039, 0.2837], ["O", 0.4406, 0.1057, 0.5944], ["Si", 0.8955, 0.896, 0.6907], ["Si", 0.3587, 0.6357, 0.3344], ["O", 0.8858, 0.961, 0.6383], ["Si", 0.3793, 0.6675, 0.445], ["O", 0.2542, 0.1583, 0.6478], ["O", 0.8173, 0.2387, 0.2652], ["Si", 0.9418, 0.8501, 0.4435], ["O", 0.0858, 0.7164, 0.2551], ["O", 0.5199, 0.8131, 0.4568], ["Si", 0.9798, 0.0983, 0.7842], ["O", 0.258, 0.9214, 0.6583], ["O", 0.3283, 0.6425, 0.5825], ["O", 0.8207, 0.149, 0.6157], ["Si", 0.4011, 0.5501, 0.5955], ["O", 0.0393, 0.7235, 0.3502], ["O", 0.9953, 0.0085, 0.8289], ["O", 0.1384, 0.2446, 0.3798], ["O", 0.2903, 0.1058, 0.2497], ["O", 0.5076, 0.2035, 0.8381], ["O", 0.5992, 0.6188, 0.7879], ["O", 0.2766, 0.6999, 0.1987], ["O", 0.4866, 0.717, 0.7215], ["O", 0.7886, 0.4782, 0.6989], ["Si", 0.5176, 0.9308, 0.8206], ["O", 0.0794, 0.8247, 0.444], ["O", 0.62, 0.8884, 0.6447], ["O", 0.875, 0.4933, 0.6046], ["O", 0.356, 0.8899, 0.8232], ["O", 0.3018, 0.3572, 0.7107], ["O", 0.694, 0.9164, 0.3815], ["O", 0.152, 0.2316, 0.2835], ["O", 0.4088, 0.0889, 0.4927], ["O", 0.7344, 0.7701, 0.6985], ["Si", 0.9475, 0.3863, 0.2827], ["O", 0.2849, 0.3985, 0.6162], ["O", 0.2055, 0.9868, 0.5675], ["Si", 0.7516, 0.1417, 0.761], ["Si", 0.3822, 0.4407, 0.4977], ["Si", 0.9922, 0.6893, 0.4067], ["O", 0.06, 0.2269, 0.665], ["Si", 0.2659, 0.7035, 0.5418], ["Si", 0.8423, 0.9933, 0.5108], ["Si", 0.2732, 0.3642, 0.7685], ["O", 0.3676, 0.319, 0.8004], ["O", 0.844, 0.11, 0.7997], ["Si", 0.751, 0.6454, 0.8024], ["O", 0.2174, 0.3582, 0.5103], ["Si", 0.3957, 0.1949, 0.4551], ["O", 0.021, 0.9654, 0.253], ["Si", 0.8594, 0.8422, 0.2608], ["O", 0.5583, 0.1609, 0.2456], ["O", 0.7923, 0.9029, 0.2987], ["O", 0.9939, 0.5504, 0.422], ["O", 0.112, 0.8569, 0.8334], ["O", 0.4105, 0.5394, 0.4502], ["Si", 0.1562, 0.0863, 0.2816], ["Si", 0.0536, 0.3045, 0.5154], ["O", 0.1699, 0.0474, 0.338], ["Si", 0.7168, 0.3934, 0.7491], ["Si", 0.9661, 0.4983, 0.5572], ["Si", 0.1565, 0.328, 0.3295], ["Si", 0.9132, 0.2248, 0.6641], ["O", 0.9789, 0.9818, 0.4077], ["Si", 0.6379, 0.9529, 0.4305], ["O", 0.3623, 0.8708, 0.5416], ["O", 0.8711, 0.462, 0.508], ["Si", 0.9632, 0.8481, 0.8257], ["O", 0.3254, 0.5251, 0.7836], ["O", 0.5148, 0.7833, 0.8156], ["O", 0.4671, 0.5307, 0.5452], ["O", 0.5003, 0.2367, 0.4091], ["O", 0.0619, 0.6478, 0.6718], ["Si", 0.2399, 0.9071, 0.794], ["Si", 0.5891, 0.7489, 0.6751], ["O", 0.7723, 0.7944, 0.21], ["O", 0.5986, 0.0073, 0.8706], ["O", 0.8912, 0.49, 0.3007], ["O", 0.3053, 0.0682, 0.7757], ["O", 0.8046, 0.1299, 0.7073], ["O", 0.8877, 0.7705, 0.7734], ["H", 0.4667, 0.1484, 0.2539], ["H", 0.7853, 0.8667, 0.1873], ["H", 0.3749, 0.7327, 0.2029], ["H", 0.2639, 0.0425, 0.2222], ["H", 0.6902, 0.0173, 0.8742], ["H", 0.1746, 0.231, 0.8725], ["H", 0.5962, 0.2789, 0.8491], ["H", 0.0842, 0.259, 0.9075]]}, "structure_after_r2scan": {"lattice_angstrom": [[11.0, 0.0, 0.0], [-5.5, 9.526, 0.0], [0.0, 0.0, 27.311]], "sites_fractional": [["Mo", 0.2272, 0.6933, 0.0385], ["S", 0.894, 0.3604, 0.9809], ["S", 0.894, 0.3603, 0.0954], ["Mo", 0.3945, 0.0269, 0.038], ["S", 0.0609, 0.6934, 0.981], ["S", 0.0605, 0.6932, 0.0955], ["Mo", 0.2276, 0.1934, 0.0381], ["S", 0.8942, 0.86, 0.9809], ["S", 0.8941, 0.8599, 0.0948], ["Mo", 0.3936, 0.5265, 0.0379], ["S", 0.0601, 0.1928, 0.9813], ["S", 0.0609, 0.1936, 0.0953], ["Mo", 0.5605, 0.8597, 0.0379], ["S", 0.2272, 0.5276, 0.9811], ["S", 0.2273, 0.5262, 0.0953], ["Mo", 0.5608, 0.36, 0.0383], ["S", 0.2278, 0.0267, 0.9808], ["S", 0.2278, 0.0268, 0.0953], ["Mo", 0.7268, 0.6929, 0.0379], ["S", 0.3946, 0.3598, 0.981], ["S", 0.3939, 0.3601, 0.0953], ["Mo", 0.8939, 0.0267, 0.0382], ["S", 0.5602, 0.693, 0.9806], ["S", 0.5602, 0.6931, 0.0951], ["Mo", 0.7274, 0.1935, 0.0381], ["S", 0.3934, 0.8595, 0.9809], ["S", 0.3946, 0.8605, 0.0953], ["Mo", 0.8939, 0.527, 0.0381], ["S", 0.561, 0.1936, 0.9809], ["S", 0.5609, 0.1933, 0.0954], ["Mo", 0.0612, 0.8599, 0.0381], ["S", 0.7271, 0.5263, 0.9808], ["S", 0.7273, 0.5269, 0.0954], ["Mo", 0.0608, 0.3604, 0.0381], ["S", 0.7278, 0.0268, 0.9811], ["S", 0.727, 0.0264, 0.0953], ["Si", 0.2655, 0.038, 0.624], ["O", 0.6379, 0.2196, 0.3411], ["O", 0.0503, 0.4679, 0.2433], ["Si", 0.6409, 0.1497, 0.2891], ["O", 0.5638, 0.0435, 0.4167], ["O", 0.2578, 0.6444, 0.4893], ["O", 0.9322, 0.3743, 0.6752], ["O", 0.1592, 0.8031, 0.7491], ["Si", 0.1078, 0.7987, 0.6933], ["Si", 0.2056, 0.2764, 0.6625], ["O", 0.3103, 0.6617, 0.3916], ["O", 0.5704, 0.0192, 0.7748], ["Si", 0.8919, 0.408, 0.4578], ["Si", 0.6129, 0.2014, 0.3991], ["O", 0.0073, 0.3793, 0.5624], ["O", 0.985, 0.8347, 0.6855], ["O", 0.5919, 0.9864, 0.2998], ["Si", 0.417, 0.2138, 0.7914], ["Si", 0.1215, 0.0962, 0.3923], ["O", 0.8728, 0.8701, 0.4964], ["Si", 0.3407, 0.0065, 0.5481], ["Si", 0.7457, 0.9735, 0.615], ["Si", 0.9506, 0.6565, 0.3008], ["O", 0.836, 0.6913, 0.4192], ["O", 0.0901, 0.6472, 0.5562], ["O", 0.9657, 0.1322, 0.5286], ["O", 0.7636, 0.2918, 0.7695], ["O", 0.7521, 0.3077, 0.4284], ["O", 0.4227, 0.3279, 0.4901], ["O", 0.5034, 0.6133, 0.6405], ["O", 0.0103, 0.3572, 0.3306], ["O", 0.0929, 0.2483, 0.785], ["O", 0.7242, 0.9226, 0.5588], ["O", 0.9819, 0.3312, 0.4683], ["Si", 0.461, 0.6557, 0.7793], ["O", 0.7253, 0.4898, 0.797], ["O", 0.504, 0.721, 0.3222], ["O", 0.288, 0.4653, 0.3306], ["O", 0.9428, 0.0092, 0.7365], ["O", 0.2547, 0.6705, 0.2974], ["O", 0.528, 0.2817, 0.746], ["O", 0.8024, 0.7154, 0.858], ["Si", 0.8977, 0.4966, 0.6645], ["Si", 0.161, 0.6365, 0.2483], ["O", 0.2256, 0.3724, 0.8848], ["O", 0.2269, 0.1213, 0.4365], ["O", 0.7562, 0.0214, 0.4684], ["Si", 0.6361, 0.8793, 0.3233], ["O", 0.8375, 0.7033, 0.2888], ["O", 0.4216, 0.0987, 0.5979], ["Si", 0.8784, 0.8905, 0.6937], ["Si", 0.3398, 0.6303, 0.3359], ["O", 0.8683, 0.9544, 0.641], ["Si", 0.3668, 0.6606, 0.4464], ["O", 0.2313, 0.147, 0.6505], ["O", 0.8014, 0.235, 0.268], ["Si", 0.9328, 0.845, 0.4462], ["O", 0.0678, 0.712, 0.2574], ["O", 0.5122, 0.804, 0.4551], ["Si", 0.9617, 0.0907, 0.7875], ["O", 0.239, 0.9122, 0.6612], ["O", 0.3106, 0.6341, 0.586], ["O", 0.8018, 0.141, 0.6176], ["Si", 0.3843, 0.5424, 0.5988], ["O", 0.0279, 0.7191, 0.3528], ["O", 0.9725, 0.998, 0.832], ["O", 0.1209, 0.2407, 0.3829], ["O", 0.2796, 0.1139, 0.2526], ["O", 0.4872, 0.194, 0.8406], ["O", 0.5804, 0.6132, 0.7897], ["O", 0.2533, 0.6903, 0.199], ["O", 0.4698, 0.7158, 0.7243], ["O", 0.7685, 0.4701, 0.7009], ["Si", 0.4981, 0.9236, 0.8238], ["O", 0.0707, 0.8203, 0.4464], ["O", 0.6021, 0.8813, 0.646], ["O", 0.8596, 0.4875, 0.6067], ["O", 0.3371, 0.8851, 0.8262], ["O", 0.2805, 0.3446, 0.7141], ["O", 0.6872, 0.9172, 0.3794], ["O", 0.1268, 0.2245, 0.2866], ["O", 0.3916, 0.0813, 0.4961], ["O", 0.7166, 0.7664, 0.7016], ["Si", 0.9309, 0.3834, 0.2853], ["O", 0.2694, 0.39, 0.6193], ["O", 0.1873, 0.9765, 0.5703], ["Si", 0.7324, 0.1334, 0.7634], ["Si", 0.3684, 0.4351, 0.5008], ["Si", 0.9822, 0.6844, 0.4093], ["O", 0.0408, 0.2204, 0.6672], ["Si", 0.2527, 0.6977, 0.5445], ["Si", 0.83, 0.9861, 0.5127], ["Si", 0.2549, 0.3567, 0.7719], ["O", 0.3537, 0.3149, 0.8032], ["O", 0.8256, 0.1029, 0.8018], ["Si", 0.7311, 0.6373, 0.8046], ["O", 0.2035, 0.3524, 0.5138], ["Si", 0.3822, 0.1899, 0.4587], ["O", 0.01, 0.9606, 0.2564], ["Si", 0.8474, 0.8364, 0.26], ["O", 0.5441, 0.1627, 0.2482], ["O", 0.7651, 0.8936, 0.2921], ["O", 0.9841, 0.5455, 0.4246], ["O", 0.0911, 0.8481, 0.8363], ["O", 0.3952, 0.5306, 0.4526], ["Si", 0.1422, 0.0855, 0.2844], ["Si", 0.0396, 0.2987, 0.5185], ["O", 0.162, 0.0499, 0.3407], ["Si", 0.6967, 0.3849, 0.7511], ["Si", 0.9516, 0.4926, 0.5595], ["Si", 0.137, 0.3236, 0.3324], ["Si", 0.893, 0.2162, 0.6664], ["O", 0.9682, 0.9759, 0.4102], ["Si", 0.6297, 0.9463, 0.4298], ["O", 0.3491, 0.8652, 0.5455], ["O", 0.8575, 0.456, 0.5101], ["Si", 0.9421, 0.8387, 0.8287], ["O", 0.3067, 0.5187, 0.7848], ["O", 0.4937, 0.7754, 0.8188], ["O", 0.4523, 0.5264, 0.5484], ["O", 0.4885, 0.2309, 0.4134], ["O", 0.0427, 0.6391, 0.6752], ["Si", 0.2195, 0.8999, 0.7972], ["Si", 0.5713, 0.7442, 0.6779], ["O", 0.7777, 0.7896, 0.2064], ["O", 0.5787, 0.0009, 0.8737], ["O", 0.874, 0.4866, 0.3032], ["O", 0.2837, 0.0611, 0.7788], ["O", 0.7841, 0.1205, 0.7095], ["O", 0.8688, 0.7624, 0.7758], ["H", 0.4528, 0.1513, 0.2562], ["H", 0.835, 0.8285, 0.1776], ["H", 0.3473, 0.7686, 0.2007], ["H", 0.2588, 0.074, 0.2203], ["H", 0.6617, 0.9974, 0.8822], ["H", 0.2731, 0.3203, 0.878], ["H", 0.5784, 0.2623, 0.8522], ["H", 0.1348, 0.3029, 0.8973]]}, "definitions": "The barrier for holes is the channel's valence edge less the insulator's, and that for electrons is the insulator's conduction edge less the channel's. By our own rule, the glass's valence edge passes over one filled level for every 20 anions, which in oxides usually puts it 0.2 to 0.7 eV under the highest, and with nitrogen can put it further. Its conduction edge passes over up to as many empty levels that are spread over fewer than ten atoms.", "notes_on_the_results": {"why_null": "The main method's barriers for electrons are left null, as their mean misses the measurements on this pair by over 1 eV. So are any other method's that miss by as much, and any estimate that is made from them. Those for holes share the same line-up and weren't compared, so they're doubtful too."}, "run_times": ["r²SCAN and HSE06 on the channel in our DFT code, 2 runs (3 to 12 atoms): 8 to 30 s each on 16 vCPUs (AMD EPYC, Intel Xeon).", "melt, quench and vibrations of the glass with PET-MAD, 6 runs (117 atoms): 2,438 to 2,602 s each on 4 vCPUs (AMD EPYC).", "r²SCAN relaxation of the glass in our DFT code, 6 runs (117 atoms): 114 to 294 s each on 16 vCPUs (AMD EPYC, Intel Xeon).", "levels of the glass in our DFT code, once with HSE06 and twice with dielectric-dependent PBE0, 6 runs (117 atoms): 205 to 374 s each on 16 vCPUs (AMD EPYC, Intel Xeon).", "melt and quench of the film with PET-MAD, 16 runs (138 atoms): 1,742 to 2,291 s each on 4 vCPUs (AMD EPYC).", "relaxation of the sheet on the film with PET-MAD and D3, 16 runs (174 atoms): 276 to 835 s each on 4 vCPUs (AMD EPYC).", "r²SCAN+rVV10 relaxation of the stack in our DFT code, 16 runs (174 atoms): 51 to 294 s each on 16 vCPUs (AMD EPYC, Intel Xeon)."]}